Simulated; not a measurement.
{"formula": "CsLa2AgS4", "space_group": "Cmcm", "property": "Bader charges", "method": {"name": "r²SCAN+rVV10, with Bader's analysis of the density", "program": "our DFT code", "known_error": "In our tests on over 100 crystals, our DFT code's and VASP's mean charges of an element differed by 0.01 e in the median, and by about 0.3 e at most, in perchlorates, where our DFT code's match a calculation with all the electrons."}, "notes": ["Sites are numbered by element in the order of the structure's list, and are given only where an element's atoms differ by 0.05 e or more.", "A Bader charge is not an oxidation state: in a salt it's usually smaller, and in an alloy it also counts how the atoms share the space.", "Our own script averages the atoms' charges, and gives any maximum of the density on a bond between two like atoms of a non-metal or metalloid to those atoms.", "The remaining notes are on the crystal's structure and ground state.", "r²SCAN+rVV10 puts Cu's and Ag's filled d levels too high, so such a compound's gap is typically 0.6 to 1.1 eV too narrow, and can close."], "structure": {"cell": {"a": 4.27, "b": 14.439, "c": 14.581}, "sites": [["Cs", "4c", 0, 0.1108, 0.25], ["Ag", "4c", 0, 0.8351, 0.25], ["La", "8f", 0, 0.3674, 0.0621], ["S", "4a", 0, 0, 0], ["S", "4c", 0, 0.4293, 0.25], ["S", "8f", 0, 0.2589, 0.6032]], "relaxed_in": "r²SCAN+rVV10", "starting_structure": "a calculated one from the Alexandria database"}, "values": {"mean_charges_e": {"Cs": 0.8, "Ag": 0.29, "La": 1.91, "S": -1.23}, "charges_of_unlike_sites_e": {"S1": -1.36, "S2": -1.11, "S3": -1.22}, "mean_basin_volumes_Å3": {"Cs": 35.3, "Ag": 20.3, "La": 21.6, "S": 31.5}}, "ground_state": {"method": "r²SCAN+rVV10", "program": "our DFT code", "energy_above_hull_meV_per_atom": 0, "magnetic_order": "none"}, "run_times": {"this_property": ["Our DFT code, r²SCAN+rVV10 single point with Bader charges (16 atoms, 96 k-points): 24 s on 16 vCPUs (Intel Xeon)."]}}